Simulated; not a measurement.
{"formula": "Cu2AlBS4", "space_group": "I-4", "property": "point defect", "of": {"defect": "Ni on Cu's site", "site": ["Cu", "2c", 0, 0.5, 0.25]}, "method": {"name": "HSE06 supercell at one k-point, with the atoms held where r²SCAN left them after a search in PBEsol, and corrected for its size", "program": "VASP 6.6.1, with our DFT code for the band gap and the permittivities, and pydefect 0.10.1 for the correction", "known_error": "Twelve levels of V to Ni in five semiconductors, none an oxide or halide, lay 0.2 eV too near the valence band on average and up to 0.75."}, "notes": ["Where Ni has a partly filled d or f shell, its levels are less sure, since its structures and spins come from semilocal functionals, and a hybrid too can misplace such a shell.", "Only the nearest neighbours are listed, so longer bonds may be left out.", "The remaining notes are on the crystal's structure and ground state.", "r²SCAN puts Cu's and Ag's filled d levels too high, so such a compound's gap is typically 0.6 to 1.1 eV too narrow, and can close."], "caution": "Some of these results are doubtful; see the notes after them.", "values": {"host_band_gap_eV": 3.0, "stable_charges": [1, 0, -1], "transition_levels": [{"charges": "+1/0", "above_valence_band_eV": 0.4, "below_conduction_band_eV": 2.61}, {"charges": "0/-1", "above_valence_band_eV": 2.68, "below_conduction_band_eV": 0.33}]}, "structure": {"cell": {"a": 5.122, "c": 9.85}, "sites": [["Cu", "2a", 0, 0, 0], ["Cu", "2c", 0, 0.5, 0.25], ["Al", "2b", 0, 0, 0.5], ["B", "2d", 0, 0.5, 0.75], ["S", "8g", 0.2192, 0.2794, 0.6362]], "relaxed_in": "r²SCAN", "starting_structure": "a calculated one, made by putting other elements into a structure from the Materials Project or the Crystallography Open Database and relaxing it with the learned potential PET-OMat"}, "ground_state": {"method": "r²SCAN", "program": "our DFT code", "energy_above_hull_meV_per_atom": 12, "magnetic_order": "none"}, "notes_on_the_results": {"notes": ["Charges from +3 to −1 were calculated, in a supercell of 48 atoms whose images lie 9.5 Å apart. There, at one mean-value k-point, away from Γ, VASP relaxed 22 defect structures with PBEsol, and then, with r²SCAN, the best at each charge that the defect held. A relaxation stops, often at its first step in the second functional, once it is predicted to gain under 4 meV more in the first or 8 meV in the second, and that gain is counted. One that runs out of steps may have up to 50 meV left. The size correction (after Kumagai and Oba) uses a static permittivity of 8.5. Of two sites it is on the one that is lowest at a charge of +1, by 0.19 eV in PBEsol. Its other charges were started only there, and on another site its levels may differ.", "VASP then ran HSE06 on three of the defect's structures and on the perfect cell, with the atoms held. Those are the states that were stable in r²SCAN or might become so, with any other spin that lay lowest in PBEsol but that neither of the two could hold, and the hybrid hasn't tested any other charge. The valence-band top is the perfect cell's highest level, moved by r²SCAN's step from its k-point to the true top, and the gap of 3.0 eV is HSE06's by our DFT code.", "As the Fermi level rises through the gap, the defect's charge goes from +1 to 0, then −1. (+1/0) lies 0.40 eV above the valence-band top and 2.61 eV below the conduction-band bottom. (0/−1) lies 2.68 eV above the valence-band top and 0.33 eV below the conduction-band bottom.", "Counting from the valence-band top, the study from r²SCAN's energies, in the same gap, has (+1/0) at 0.69 eV; (0/−1) at 2.18 eV.", "At a charge of +1, with two unpaired electrons and 81% of the atoms' spin on one Ni, it has 4 S at 2.27 to 2.36 Å, where Cu had 4 S at 2.32 Å. At a charge of 0, with one unpaired electron and 92% of the atoms' spin on one Ni, it has 4 S at 2.29 Å, where Cu had 4 S at 2.32 Å. At a charge of −1, it has 4 S at 2.24 Å, where Cu had 4 S at 2.32 Å.", "HSE06 often makes so wide a gap too narrow, by a few tenths of an eV or, in the widest, by over 2 eV, so levels may lie further from one edge or both than is given, and one just inside the true gap may be missed."]}, "run_times": {"this_property": ["Our DFT code, r²SCAN single point (8 atoms, 75 k-points): 6 s on 4 vCPUs (AMD EPYC).", "Our DFT code, HSE06 single point with band energies (8 atoms, 75 k-points, bands at 4 k-points): 32 s on 16 vCPUs (AMD EPYC).", "Our DFT code, r²SCAN single point with band energies (8 atoms, 128 k-points, bands at 4 k-points): 6 s on 4 vCPUs (AMD EPYC).", "Our DFT code, r²SCAN DFPT Γ-point phonons, permittivity and Born charges with their ground state (8 atoms, 128 k-points, further k-points of its own for the field's response): 17 s on 16 vCPUs (AMD EPYC).", "pydefect, finite-size charge corrections, 23 runs: 2 to 3 s each on 4 vCPUs (AMD EPYC), summing to 56 s.", "Its runs, timed or not, include those on the perfect crystal, and the semilocal search for the defect's structures."]}}